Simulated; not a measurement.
{"formula": "C8H22I4N2Pb", "space_group": "P2_1/c", "property": "effective masses", "method": {"name": "r²SCAN+rVV10 without spin–orbit coupling or phonons, as the bare bands' conductivity masses, averaged over each edge's carriers at 300 K", "program": "The DFT code and BoltzTraP2 26.3.1", "known_error": "Without spin–orbit coupling, masses in compounds of Tl, Pb, Bi, Po or At can be far off, and in our tests on two lead chalcogenides were about four times the measured ones or more."}, "notes": ["The layers lie in the bc plane.", "A carrier's mass is the harmonic mean over directions.", "The distance to the next band is the least at one k-point, among the states within 0.1 eV of the edge.", "Spin–orbit coupling on its heavy atoms can change the masses markedly.", "Values are capped at 50 mₑ. A heavier mass is only rough, and the interpolation's noise can make it far too light.", "The remaining notes are on the crystal's structure and ground state.", "Without spin–orbit coupling, the gap in r²SCAN+rVV10 of a halide of Tl or Pb is typically about 10% too narrow.", "With spin–orbit coupling a gap in r²SCAN+rVV10 is usually too narrow, so it needn't be nearer the real one than the gap without."], "caution": "The crystal's structure or ground state is in some doubt; see the notes after the results.", "values": {"electron_mass_mₑ": 0.46, "electron_masses_by_direction_mₑ": {"along b": 0.3, "along c": 0.32, "normal to the bc plane": "over 50"}, "electron_mass_within_layers_mₑ": 0.31, "electron_density_of_states_mass_mₑ": 0.92, "effective_density_of_conduction_states_at_300_K_per_cm3": 2.2e+19, "conduction_bottom_at": "Γ", "distance_to_the_next_conduction_band_eV": 0.27, "hole_mass_mₑ": 0.66, "hole_masses_by_direction_mₑ": {"along c": 0.43, "along b": 0.46, "normal to the bc plane": "over 50"}, "hole_mass_within_layers_mₑ": 0.44, "hole_density_of_states_mass_mₑ": 1.2, "effective_density_of_valence_states_at_300_K_per_cm3": 3.2e+19, "valence_top_at": "Γ", "distance_to_the_next_valence_band_eV": 0.4}, "structure": {"cell": {"a": 13.538, "b": 8.207, "c": 9.015, "beta": 106.07}, "sites": [["N", "4e", 0.2051, 0.0134, 0.4968], ["H", "4e", 0.1465, 0.5349, 0.0355], ["H", "4e", 0.185, 0.4911, 0.878], ["H", "4e", 0.212, 0.1353, 0.5278], ["H", "4e", 0.2882, 0.7045, 0.0404], ["H", "4e", 0.2855, 0.5815, 0.2937], ["H", "4e", 0.3576, 0.5332, 0.0024], ["H", "4e", 0.3501, 0.0909, 0.7528], ["H", "4e", 0.4358, 0.7564, 0.2908], ["H", "4e", 0.4318, 0.6299, 0.5415], ["H", "4e", 0.4431, 0.1632, 0.9745], ["H", "4e", 0.502, 0.5861, 0.2492], ["Pb", "2a", 0, 0, 0], ["C", "4e", 0.3037, 0.5752, 0.0647], ["C", "4e", 0.3426, 0.541, 0.2361], ["C", "4e", 0.4452, 0.6245, 0.3087], ["C", "4e", 0.4875, 0.5896, 0.4812], ["I", "4e", 0.0458, 0.6808, 0.2102], ["I", "4e", 0.2421, 0.0702, 0.1247]], "relaxed_in": "r²SCAN+rVV10", "starting_structure": "a measured one from the Crystallography Open Database"}, "ground_state": {"method": "r²SCAN+rVV10", "program": "dft", "energy_above_hull_meV_per_atom": 44, "magnetic_order": "none"}, "notes_on_the_results": {"notes": ["Electrons, whose edge lies at Γ: 0.30 mₑ along b, 0.32 along c and 520 normal to the bc plane, with a harmonic mean of 0.46. Within the layers the mass runs from 0.30 mₑ along b to 0.32 along c, with a harmonic mean of 0.31. Their density-of-states mass, with all bands and valleys, is 0.92 mₑ. At the edge's own wavevector, the next band lies 0.30 eV higher. Among the states within 0.1 eV of the edge, that vertical distance falls to about 0.27 eV.", "Holes, whose edge lies at Γ: 0.43 mₑ along c, 0.46 along b and 600 normal to the bc plane, with a harmonic mean of 0.66. Within the layers the mass runs from 0.43 mₑ along c to 0.46 along b, with a harmonic mean of 0.44. Their density-of-states mass, with all bands and valleys, is 1.17 mₑ. At the edge's own wavevector, the next band lies 0.52 eV lower. Among the states within 0.1 eV of the edge, that vertical distance falls to about 0.40 eV.", "The remaining notes are on the crystal's structure and ground state.", "The ground state's band edges weren't searched for again with spin–orbit coupling, so its gap with that may be too wide."]}, "run_times": {"this_property": ["r²SCAN+rVV10 single point with band energies, 6 runs (74 atoms, 12 k-points): from 20 s (bands at 22 k-points) to 3.0 min (bands at 152 k-points) on 16 vCPUs, summing to 9.1 min.", "BoltzTraP2, band interpolation and Boltzmann transport (74 atoms, 4 bands, 675 irreducible k-points): 13 s on 4 vCPUs (AMD EPYC).", "Together these used 2.5 vCPU-hours."]}}